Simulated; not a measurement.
{"material": "amorphous La₀.₉Zr₀.₁O₁.₅₅ on GaAs", "family": "amorphous insulators on silicon, germanium and other cubic channels", "design": {"channel": "GaAs", "host": "La", "guest": "Zr", "share": 0.1, "nitrogen": 0}, "what": "one cell of amorphous La₀.₉Zr₀.₁O₁.₅₅", "formula": "La32Zr4O56", "method": "Quenched from the melt with the learned potential PET-MAD, which also gave the vibrations, and relaxed with its cell in r²SCAN (our DFT code). The gap with vibrations is from one snapshot, so its difference from the gap at rest is noisy. A gap is at Γ. It passes over one filled level for every 20 anions, and up to as many empty ones that are spread over fewer than ten atoms. The optical permittivity is from r²SCAN in VASP.", "check_against_measurements": {"summary": "This method failed its check, against internal photoemission from one group on 12 channels and photoemission from seven groups on silicon. Between channels, a change in the insulator's conduction edge over the channel's valence edge was 0.68 eV off (root mean square), where 0.5 was allowed and predicting no change gives 0.70. A change of insulator was 0.69 eV off for electrons, against 0.64, and 0.87 for holes, against 0.92. Without silica, both were about twice as far off as predicting no change. Against internal photoemission, the conduction edges of insulators other than silica lay 0.5 eV too low on silicon, on average, and 0.5 eV too high on germanium. Barriers for holes were 0.7 eV too high on average, and Al₂O₃'s and HfO₂'s on silicon 0.9 to 2.3 eV too high. Nine of the alloy channels weren't compared, SiGe among them. The channel's gap, which the barrier for electrons subtracts, is unchecked, as are the density, the permittivity and the bonds.", "properties": {}}, "caveats": ["By our own rule, a cell is partly crystallised if its cations' strongest Bragg peak is over half a perfect crystal's. Glassy ones have 0.15 to 0.4 of it, and some lie between.", "The hybrid's gaps of these glasses can miss those of real films by about 2 eV either way. Silica's is 9.9 eV against a measured 8.9 (Afanas'ev and Stesmans, 2000)."], "quench_ps": 13.8, "partly_crystallised": false, "density_g_cm3": 5.834, "optical_permittivity_zz": 4.12, "gap_ev": {"r2scan": 3.735, "hse06": 4.736, "dielectric_dependent_pbe0": 5.413, "dielectric_dependent_pbe0_with_vibrations": 4.994}, "cations": {"La": {"anions_around": 6.188, "median_bond_angstrom": 2.446}, "Zr": {"anions_around": 6.0, "median_bond_angstrom": 2.118}}, "largest_force_left_ev_angstrom": 0.027, "structure_from_learned_potential": {"lattice_angstrom": [[11.727, 0.0, 0.0], [0.0, 11.727, 0.0], [0.0, 0.0, 11.727]], "sites_fractional": [["O", 0.7082, 0.6317, 0.0364], ["La", 0.1451, 0.6804, 0.5395], ["O", 0.4568, 0.8999, 0.998], ["O", 0.9559, 0.5869, 0.5388], ["O", 0.6256, 0.2194, 0.439], ["O", 0.5887, 0.1424, 0.2048], ["O", 0.5167, 0.3668, 0.0427], ["La", 0.782, 0.65, 0.4204], ["La", 0.7615, 0.7888, 0.1656], ["La", 0.2874, 0.7281, 0.8573], ["O", 0.4641, 0.1266, 0.0081], ["O", 0.196, 0.4217, 0.5756], ["Zr", 0.6564, 0.1762, 0.6087], ["La", 0.864, 0.6873, 0.7102], ["O", 0.2982, 0.5428, 0.7857], ["O", 0.4922, 0.3992, 0.7836], ["O", 0.3452, 0.6322, 0.509], ["La", 0.5608, 0.5354, 0.1491], ["O", 0.949, 0.8687, 0.0997], ["La", 0.0515, 0.7821, 0.2554], ["Zr", 0.6191, 0.4041, 0.4486], ["O", 0.592, 0.9119, 0.2229], ["O", 0.6969, 0.8933, 0.008], ["O", 0.288, 0.3959, 0.1355], ["O", 0.8894, 0.623, 0.2256], ["La", 0.2156, 0.0046, 0.414], ["O", 0.7819, 0.4223, 0.3728], ["O", 0.1866, 0.7724, 0.0403], ["La", 0.8825, 0.9652, 0.4616], ["O", 0.4699, 0.8966, 0.4857], ["La", 0.3637, 0.2842, 0.6497], ["La", 0.0448, 0.8614, 0.9223], ["La", 0.8779, 0.5094, 0.0291], ["O", 0.1438, 0.6038, 0.3475], ["O", 0.8714, 0.8264, 0.3342], ["O", 0.603, 0.9467, 0.7975], ["La", 0.5536, 0.0358, 0.371], ["O", 0.6976, 0.0222, 0.5433], ["La", 0.8365, 0.3683, 0.7444], ["O", 0.0963, 0.8431, 0.4508], ["O", 0.3014, 0.7991, 0.2519], ["La", 0.0804, 0.262, 0.5167], ["O", 0.0736, 0.517, 0.1236], ["O", 0.6936, 0.3518, 0.6053], ["La", 0.7485, 0.2552, 0.2426], ["O", 0.6346, 0.6744, 0.281], ["La", 0.9749, 0.0694, 0.147], ["O", 0.8336, 0.0912, 0.2949], ["O", 0.5103, 0.1511, 0.6861], ["O", 0.4086, 0.6127, 0.0032], ["O", 0.1294, 0.3436, 0.3161], ["La", 0.5864, 0.7533, 0.9127], ["La", 0.9815, 0.4816, 0.3221], ["O", 0.9766, 0.0525, 0.9386], ["O", 0.2237, 0.9715, 0.8908], ["O", 0.1113, 0.7028, 0.7524], ["O", 0.6619, 0.6744, 0.743], ["La", 0.2919, 0.943, 0.12], ["Zr", 0.5869, 0.0125, 0.0785], ["O", 0.5612, 0.3778, 0.2817], ["O", 0.9269, 0.5304, 0.8326], ["La", 0.2539, 0.6176, 0.1478], ["O", 0.4544, 0.4026, 0.5182], ["La", 0.4557, 0.7354, 0.3656], ["O", 0.8811, 0.844, 0.8151], ["La", 0.7879, 0.0124, 0.8635], ["Zr", 0.1204, 0.3465, 0.1248], ["O", 0.1401, 0.3737, 0.9387], ["La", 0.4234, 0.2449, 0.1801], ["O", 0.4038, 0.5714, 0.2677], ["La", 0.4106, 0.0262, 0.8378], ["La", 0.4867, 0.5667, 0.6639], ["O", 0.3114, 0.2178, 0.829], ["O", 0.0382, 0.0861, 0.4581], ["La", 0.1244, 0.1758, 0.8783], ["O", 0.0223, 0.2958, 0.7155], ["O", 0.1216, 0.9727, 0.2348], ["O", 0.6126, 0.5748, 0.5015], ["O", 0.249, 0.1692, 0.5346], ["O", 0.3641, 0.0697, 0.2773], ["La", 0.6038, 0.8521, 0.6301], ["O", 0.7694, 0.3736, 0.9282], ["O", 0.1397, 0.1777, 0.0812], ["O", 0.7104, 0.1232, 0.012], ["La", 0.6074, 0.266, 0.9049], ["La", 0.3533, 0.4171, 0.9301], ["La", 0.299, 0.4632, 0.4005], ["O", 0.7861, 0.796, 0.5585], ["O", 0.7575, 0.1824, 0.7507], ["O", 0.934, 0.3315, 0.1571], ["O", 0.4424, 0.7632, 0.7532], ["La", 0.1113, 0.4834, 0.7586]]}, "structure_after_r2scan": {"lattice_angstrom": [[11.654, -0.211, -0.0], [-0.211, 12.042, 0.103], [-0.0, 0.103, 11.578]], "sites_fractional": [["O", 0.7044, 0.6291, 0.0498], ["La", 0.1627, 0.672, 0.5349], ["O", 0.4606, 0.9008, 0.0057], ["O", 0.9642, 0.584, 0.5293], ["O", 0.5374, 0.2067, 0.5106], ["O", 0.5822, 0.1481, 0.211], ["O", 0.5197, 0.3655, 0.0571], ["La", 0.7863, 0.6413, 0.4284], ["La", 0.7627, 0.7868, 0.1683], ["La", 0.2825, 0.7248, 0.8426], ["O", 0.4648, 0.1178, 0.0099], ["O", 0.1998, 0.4124, 0.568], ["Zr", 0.6496, 0.1447, 0.6379], ["La", 0.8707, 0.696, 0.7089], ["O", 0.3, 0.5469, 0.7705], ["O", 0.5119, 0.4115, 0.7885], ["O", 0.3698, 0.639, 0.5063], ["La", 0.5794, 0.511, 0.1886], ["O", 0.9504, 0.8639, 0.0924], ["La", 0.0552, 0.7777, 0.2563], ["Zr", 0.6151, 0.3689, 0.4602], ["O", 0.5871, 0.9142, 0.2355], ["O", 0.6903, 0.8951, 0.0093], ["O", 0.2882, 0.4074, 0.1281], ["O", 0.8917, 0.6237, 0.2383], ["La", 0.2151, 0.0002, 0.4222], ["O", 0.7194, 0.4067, 0.3173], ["O", 0.1877, 0.77, 0.0208], ["La", 0.8696, 0.9706, 0.4488], ["O", 0.4522, 0.9036, 0.4852], ["La", 0.3773, 0.2748, 0.643], ["La", 0.0493, 0.8709, 0.9161], ["La", 0.8789, 0.5115, 0.0218], ["O", 0.1543, 0.6011, 0.3425], ["O", 0.8774, 0.8304, 0.3288], ["O", 0.6265, 0.9888, 0.7519], ["La", 0.5356, 0.0507, 0.3798], ["O", 0.6882, 0.023, 0.5251], ["La", 0.8264, 0.3664, 0.7336], ["O", 0.1162, 0.8299, 0.4501], ["O", 0.2971, 0.7967, 0.2376], ["La", 0.0851, 0.2553, 0.513], ["O", 0.0749, 0.5238, 0.1227], ["O", 0.7365, 0.2877, 0.5653], ["La", 0.7601, 0.2464, 0.1884], ["O", 0.6375, 0.6762, 0.302], ["La", 0.9866, 0.0624, 0.1486], ["O", 0.839, 0.0979, 0.2777], ["O", 0.5133, 0.1703, 0.7427], ["O", 0.4044, 0.6251, 0.98], ["O", 0.1338, 0.3474, 0.3137], ["La", 0.5759, 0.7411, 0.9292], ["La", 0.9925, 0.4836, 0.3215], ["O", 0.982, 0.0565, 0.9396], ["O", 0.225, 0.9883, 0.8949], ["O", 0.1031, 0.7026, 0.7415], ["O", 0.6514, 0.6914, 0.7509], ["La", 0.2906, 0.9453, 0.113], ["Zr", 0.5854, 0.0113, 0.0896], ["O", 0.4862, 0.3621, 0.3159], ["O", 0.9178, 0.5301, 0.8184], ["La", 0.2586, 0.6218, 0.1383], ["O", 0.4616, 0.4195, 0.5334], ["La", 0.4546, 0.7545, 0.3495], ["O", 0.8879, 0.8562, 0.8021], ["La", 0.7928, 0.0136, 0.8733], ["Zr", 0.1199, 0.3552, 0.118], ["O", 0.1303, 0.3829, 0.9352], ["La", 0.4042, 0.2407, 0.1756], ["O", 0.4144, 0.5842, 0.2573], ["La", 0.4173, 0.0133, 0.8364], ["La", 0.5016, 0.5607, 0.6602], ["O", 0.3047, 0.2537, 0.8298], ["O", 0.0355, 0.0767, 0.4604], ["La", 0.1274, 0.1868, 0.8763], ["O", 0.0114, 0.301, 0.7082], ["O", 0.1239, 0.9659, 0.2362], ["O", 0.6708, 0.5125, 0.5439], ["O", 0.2454, 0.1604, 0.5465], ["O", 0.3535, 0.0648, 0.2747], ["La", 0.5974, 0.8511, 0.6264], ["O", 0.7735, 0.3703, 0.945], ["O", 0.1446, 0.1899, 0.0836], ["O", 0.7144, 0.1207, 0.0256], ["La", 0.6018, 0.2652, 0.9115], ["La", 0.361, 0.4285, 0.9248], ["La", 0.318, 0.4621, 0.3926], ["O", 0.7797, 0.7914, 0.5527], ["O", 0.7545, 0.1878, 0.774], ["O", 0.9393, 0.3426, 0.1533], ["O", 0.4404, 0.8172, 0.7697], ["La", 0.1095, 0.4765, 0.7467]]}, "run_times": ["r²SCAN and HSE06 on the channel's crystal in our DFT code (8 atoms): 46 s on 16 vCPUs (Intel Xeon).", "melt, quench and vibrations of the glass with PET-MAD, 6 runs (92 atoms): 1,346 to 2,226 s each on 4 vCPUs (AMD EPYC).", "r²SCAN relaxation of the glass in our DFT code, 6 runs (92 atoms): 296 to 988 s each on 16 vCPUs (AMD EPYC, Intel Xeon).", "levels of the glass in our DFT code, once with HSE06 and twice with dielectric-dependent PBE0, 6 runs (92 atoms): 270 to 587 s each on 16 vCPUs (AMD EPYC, Intel Xeon).", "melt and quench of the insulator on the channel with PET-MAD, 10 runs (220 atoms): 519 to 2,746 s each on 16 vCPUs (AMD EPYC, Intel Xeon).", "r²SCAN relaxation of the stack in our DFT code, 10 runs (220 atoms): 257 to 1,021 s each on 16 vCPUs (AMD EPYC, Intel Xeon)."]}